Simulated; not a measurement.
{"formula": "Li2Cu3SbO8", "space_group": "R-3", "property": "electric field gradients and quadrupole couplings", "method": {"name": "r²SCAN", "program": "dft", "known_error": "In our tests on 74 crystals, 83 quadrupole couplings of various elements lay typically 10% from the measured ones, and within 25% four times in five, though small ones can be far off."}, "notes": ["The gradients are for atoms at rest. Vzz is the tensor's principal value of largest size. A coupling is the size of eQVzz/h, for the isotope's tabulated quadrupole moment Q (Stone, IAEA, INDC(NDS)-0833, 2021). A site's number counts its element's sites in the structure's order.", "Spin–orbit coupling is left out, which can move the gradients at and beside Sb. In our tests it moved some heavy elements' by next to nothing, and Bi's in Bi₂Se₃ by over half.", "The remaining notes are on the crystal's structure and ground state.", "In our tests on oxides and fluorides of Cu or Ag that is beyond divalent, the gap in r²SCAN was typically 45 to 65% narrower than HSE06's, which may itself be too wide."], "caution": "Some of these results are doubtful; see the notes after them.", "values": {"sites": {"Li": {"Vzz_1e21_V_per_m2": 0.106, "asymmetry": 0.0, "isotope": "7Li", "quadrupole_coupling_size_MHz": 0.102, "highest_NQR_line_MHz": 0.051}, "Cu": {"Vzz_1e21_V_per_m2": -16.8, "asymmetry": 0.03, "Vzz_axis": "at 89° to its shortest bond (to O)", "isotope": "63Cu", "quadrupole_coupling_size_MHz": 89.4, "highest_NQR_line_MHz": 44.7}, "Sb": {"Vzz_1e21_V_per_m2": -1.77, "asymmetry": 0.0, "isotope": "121Sb", "quadrupole_coupling_size_MHz": 23.3, "highest_NQR_line_MHz": 6.98}, "O1": {"Vzz_1e21_V_per_m2": -8.21, "asymmetry": 0.0, "isotope": "17O", "quadrupole_coupling_size_MHz": 5.08, "highest_NQR_line_MHz": 1.52}, "O2": {"Vzz_1e21_V_per_m2": -10.2, "asymmetry": 0.82, "isotope": "17O", "quadrupole_coupling_size_MHz": 6.29, "highest_NQR_line_MHz": 1.71}}}, "structure": {"cell": {"a": 5.904, "c": 15.13}, "sites": [["Li", "6c", 0, 0, 0.3679], ["Cu", "9d", 0.5, 0, 0.5], ["Sb", "3a", 0, 0, 0], ["O", "6c", 0, 0, 0.2141], ["O", "18f", 0.0298, 0.4352, 0.7427]], "relaxed_in": "r²SCAN", "starting_structure": "a calculated one, made by putting other elements into a structure from the Materials Project or the Crystallography Open Database and relaxing it with the learned potential PET-OMat"}, "ground_state": {"method": "r²SCAN", "program": "dft", "energy_above_hull_meV_per_atom": 35, "magnetic_order": "none"}, "notes_on_the_results": {"notes": ["Among the atoms of Cu, Vzz lies along 3 different directions.", "By Löwdin's projections, Cu's d orbitals hold 9.14 electrons, and dxy + dx²−y² − (dxz + dyz)/2 − dz² is −0.72, with z along the axis of Vzz. These counts move charge from anions to cations, so they compare only between sites with like neighbours, and to about 0.03 electron. A positive imbalance makes Vzz more positive, but uneven p orbitals, which aren't counted, often outweigh it.", "Where the asymmetry is near 1, Vzz's sign and axis say little."]}, "run_times": {"this_property": ["r²SCAN single point with electric field gradients (14 atoms, 320 k-points): 27 s on 4 vCPUs (Intel Xeon).", "r²SCAN single point (14 atoms, 320 k-points): 39 s on 4 vCPUs (Intel Xeon).", "Together these used 4.4 vCPU-minutes."]}}